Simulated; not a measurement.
{"material": "amorphous Ni₆₀Hf₃₁Ta₉", "nominal_atomic_percent": {"Hf": 31.0, "Ni": 60.0, "Ta": 9.0}, "how_its_cells_were_made": "The learned potential PET-MAD-S 1.6 cooled 6 melts of about 99 atoms (starting temperature 2200 to 2400 K) at 17 to 19 K/ps, with its pressure corrected to DFT's, to 45% of their starting temperature, and then to 300 K in a few ps. VASP, in r²SCAN at one k-point, without spin, then relaxed each glass's atoms and volume at 0 K. So fast a quench leaves more disorder than a real glass has, and the composition may really crystallise or unmix.", "cell": "Number 3 of 6. One cell's values scatter about the glass's.", "atoms_in_the_cell": {"Hf": 30, "Ni": 58, "Ta": 8}, "structure": {"method": "A learned potential's quench, relaxed in r²SCAN by VASP.", "cubic_cell_side_angstrom": 11.142, "positions_angstrom": {"Hf": [[4.33, 5.3, 6.24], [2.26, 4.63, 3.47], [3.78, 3.14, 10.49], [8.25, 5.44, 9.36], [0.56, 1.17, 1.69], [2.14, 0.67, 9.8], [10.55, 10.16, 10.49], [10.72, 10.3, 4.07], [9.43, 6.13, 6.28], [10.78, 7.42, 8.97], [4.87, 10.62, 2.15], [6.82, 1.77, 10.3], [2.76, 7.79, 7.69], [7.66, 9.92, 3.58], [1.34, 5.02, 7.01], [0.61, 10.14, 7.35], [8.62, 2.13, 2.26], [9.95, 3.18, 7.24], [1.11, 7.77, 3.35], [8.86, 0.27, 8.24], [1.79, 1.02, 4.91], [9.66, 8.09, 1.68], [5.16, 7.23, 1.41], [6.46, 10.63, 6.3], [9.05, 5.33, 2.64], [5.5, 2.63, 1.83], [1.67, 5.56, 10.68], [4.96, 8.22, 5.21], [5.2, 2.21, 5.71], [3.58, 10.86, 7.08]], "Ni": [[8.05, 4.01, 0.55], [3.54, 8.54, 3.17], [2.86, 3.21, 5.48], [6.67, 6.34, 7.19], [4.0, 4.75, 1.43], [0.59, 7.58, 6.12], [7.56, 8.11, 5.64], [7.04, 0.34, 1.26], [10.72, 4.88, 8.95], [7.09, 3.3, 3.95], [0.45, 9.79, 1.69], [8.58, 8.04, 10.43], [8.8, 2.92, 9.4], [3.35, 7.52, 10.34], [10.47, 1.69, 4.01], [1.56, 1.83, 7.33], [0.39, 5.71, 1.82], [7.48, 6.52, 0.62], [2.28, 9.44, 5.31], [7.29, 9.01, 1.26], [0.79, 7.78, 0.34], [1.57, 9.15, 9.56], [10.95, 1.52, 9.13], [10.01, 6.04, 11.12], [9.42, 1.28, 11.05], [7.34, 7.37, 3.07], [6.22, 10.8, 8.77], [3.38, 5.39, 8.81], [6.33, 0.95, 3.73], [9.79, 8.59, 6.94], [7.48, 4.01, 6.46], [5.31, 8.59, 7.72], [0.47, 3.31, 5.29], [0.06, 5.61, 4.47], [3.09, 1.24, 1.19], [5.92, 4.59, 10.89], [4.75, 3.98, 3.92], [2.3, 10.6, 3.02], [9.34, 3.88, 4.7], [10.98, 3.58, 2.8], [4.71, 0.42, 10.82], [1.48, 3.34, 9.37], [6.38, 5.04, 2.24], [3.7, 1.76, 3.45], [4.41, 6.26, 3.6], [7.1, 1.87, 7.58], [1.77, 3.45, 1.09], [2.63, 6.85, 5.17], [2.66, 6.79, 1.63], [4.3, 10.8, 4.67], [4.8, 1.49, 8.54], [9.62, 7.87, 4.29], [9.29, 10.7, 1.65], [8.89, 10.23, 5.8], [3.46, 3.27, 7.77], [10.59, 0.93, 6.28], [3.8, 9.84, 9.3], [8.02, 10.4, 10.52]], "Ta": [[6.8, 5.66, 4.7], [10.55, 3.58, 0.08], [5.85, 3.92, 8.38], [8.27, 1.57, 5.31], [2.73, 9.37, 0.75], [7.77, 8.42, 8.26], [5.49, 6.61, 9.46], [5.79, 9.19, 10.53]]}}, "density": {"method": "The volume that VASP's r²SCAN gave after the learned potential's quench.", "known_error": "Against 31 measured amorphous metals it was 3% high on average, and its root-mean-square error in a change was 9%.", "g_per_cm3": 12.3}, "resistivity": {"method": "Calculated by the Kubo–Greenwood formula, in r²SCAN without spin, by our plane-wave PAW DFT code, at 500 eV on a shifted 3×3×3 mesh. The formula's delta function is broadened to a half-width of 0.1 eV at 1/e of its height. The conductivity is averaged over the axes. The structure is VASP's relaxed one, with no thermal motion, so the temperature enters only by the Fermi function. Spin–orbit coupling, localisation beyond the cell, and a real sample's impurities, voids and surfaces are left out.", "known_error": "It narrowly missed our bar on 93 measured amorphous metals with under 40% of Mn, Fe and Co. It was about 10% low on average, and the root-mean-square error of the logarithm was 26% (32% among films), against 53% for one constant. By a split made afterwards, the 71 that are based on transition metals give 21% against 28%, with 83% of clearly different pairs in the right order, where our bar is 85%. All ten that measure over 300 µΩ cm came out at 0.4 to 0.7 of that. Only one of the 93 held nitrogen, and none was a boride or phosphide of an early transition metal.", "at_300_k_microohm_cm": 170.0, "at_other_broadenings_microohm_cm": {"0.05 eV": 168.0, "0.2 eV": 171.0, "0.4 eV": 168.0}, "notes_on_the_results": {"cautions": ["Among the checked alloys that were calculated at 100 to 200 µΩ cm, one constant did as well as this method (22%), so a small difference from another such alloy may not be real."]}}, "density_of_states": {"method": "Our sums over the same levels, in r²SCAN without spin, by our plane-wave PAW DFT code, each broadened by exp(−x²/s²) with s = 0.15 eV, and counting both spins.", "known_error": "It wasn't checked against measurements. A measured Sommerfeld coefficient is larger than the bare one, by the electrons' coupling to vibrations and spins.", "at_the_fermi_level_per_ev_and_atom": 0.72}, "run_times": ["r²SCAN ground state and Kubo–Greenwood sums in our DFT code (96 atoms): 414 s on 16 vCPUs (AMD EPYC)."]}